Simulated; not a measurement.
{"title": "First ligand exchange, on hydroxylated monoclinic HfO₂(-111), with 2.3 terminal OH and 2.3 bridging OH per nm²: SiMe₃(NMe₂) binds at O–H and loses NMe₂ as HNMe₂", "sort": "first ligand exchange", "process": "Steps of this sort occur in an inhibitor's adsorption for area-selective deposition. These molecules and this surface are one of many combinations that were calculated for comparison, and need not be a working process.", "equation": "O–H* + SiMe₃(NMe₂) → O–SiMe₃* + HNMe₂", "notation": "A star marks what is bound to the surface. Me is methyl and NMe₂ is dimethylamido.", "surface": "hydroxylated monoclinic HfO₂(-111), with 2.3 terminal OH and 2.3 bridging OH per nm²", "molecules": ["SiMe₃(NMe₂), (dimethylamino)trimethylsilane (DMATMS)", "HNMe₂, dimethylamine"], "series": [{"series": "on several surfaces: SiMe₃(NMe₂) binds at X–H and loses NMe₂ as HNMe₂", "what_changes": "the surface", "here": "hydroxylated monoclinic HfO₂(-111), with 2.3 terminal OH and 2.3 bridging OH per nm²"}, {"series": "on hydroxylated monoclinic HfO₂(-111), with 2.3 terminal OH and 2.3 bridging OH per nm²: SiMe₃L binds at O–H and loses L as HL", "what_changes": "the ligand L", "here": "NMe₂"}, {"series": "on hydroxylated monoclinic HfO₂(-111), with 2.3 terminal OH and 2.3 bridging OH per nm²: a precursor of Si binds at O–H and loses NMe₂ as HNMe₂", "what_changes": "the rest of the precursor", "here": "SiMe₃(NMe₂)"}], "method": {"slab": "The slab was cut from the bulk crystal, with 3 trilayers, of which the lowest is held. Water was split on it, at places that were sought with the learned potential PET-MAD and ranked in r²SCAN+rVV10. Its back has the same ending, which is held too. The cell has r²SCAN+rVV10's own lattice constants. A terminal OH can lean over to bridge two Hf at almost no change of energy, so an adsorbate can move it. On the like face of ZrO₂ every OH is bridging. For this record DFT relaxed all but the 45 held atoms of the slab's 126 (Hf₃₆H₁₂O₇₈), in a periodic cell of 11.87 by 12.09 Å at 114° (1.31 nm²) that is 30 Å high.", "dft": "Plane-wave PAW DFT in our DFT code, with a cutoff of 540 eV (around which the plane waves fade out), the Γ point alone, Gaussian smearing of 0.01 eV and a dipole correction. Each gas is one molecule in a box, at the same cutoff. Structures were converged on r²SCAN+rVV10's own forces, to 0.03 eV/Å unless a doubt says otherwise, by our optimiser, in which a learned potential only chooses the next point. Each energy is then a single point with a search for lower electronic states, magnetic ones included. The values in HSE06-D3(BJ), rev-vdW-DF2, RPBE and ωB97M-V are such single points on r²SCAN+rVV10's structures, and not those methods' own minima or saddles. RPBE has no dispersion term, so can put a state that dispersion binds, as it does a large adsorbed molecule, far too high.", "search": "Paths were searched with the potential PET-MAD (PET-MAD-S 1.6, learned from r²SCAN without spin), with D3(BJ) added. From 8 choices of reacting atoms it relaxed 299 poses with the bonds half made, tried to climb from 37 of them to saddles, and drove the bonds from 20 other starts, and found 22 paths, repeats included. The choices were of these sorts: at an OH bonded to one Hf, with that group's own hydrogen; at an OH bonded to two Hf, with that group's own hydrogen; at an OH bonded to two Hf, with the proton of a neighbour, an OH bonded to one Hf; at an OH bonded to one Hf, with the proton of a neighbour, an OH bonded to two Hf; at an O atom bonded to three Hf, with the proton of a neighbour, an OH bonded to two Hf; at an O atom bonded to three Hf, with the proton of a neighbour, an OH bonded to one Hf. A second learned potential made 165 further searches for saddles and relaxed 200 poses of the adsorbed gas. 5 of the lowest paths were then tried in DFT. The record gives one that runs downhill from the gas if there is one, and otherwise the lowest, preferring those without side reactions. Each saddle has a negative curvature in DFT, and was followed down on both sides. A lower path, or another reaction altogether, may exist. Any barrier between the gas and the path's start wasn't searched for in DFT.", "zero_point_terms": "They are harmonic, from the vibrations of 11 atoms at and around the reacting bonds, with all the others held. Each is for r²SCAN+rVV10's own states, and needn't suit a method whose value is between others. None is given for a value whose free molecule isn't wholly among those atoms. ", "warnings": "The optimiser's points go through the program's interface for dynamics, which can warn of a trajectory's energy whenever the search jumps to an unrelated structure. A real change of electronic state at a given structure shows against its single point, and is then listed as a doubt."}, "known_errors": ["This sort of step missed our check against measurements. Against 4 measured apparent activation energies, of silanes with silica's OH and of water with Al–CH₃, with zero-point terms added, r²SCAN+rVV10 was off by 0.27 eV on average (31% of their mean size), and too low in 2. On the same structures the error was 0.26 eV (30%) in HSE06-D3(BJ), 0.28 eV (33%) in rev-vdW-DF2, 0.48 eV (56%) in RPBE. Of 5 differences over 0.3 eV between those cases, r²SCAN+rVV10 had the right sign in 3, and was off by 0.45 eV (55%) on average. One reference was measured in supercritical CO₂, and one is our slope through two measured rates. No barrier of a metal precursor, or on a nitride, was checked. As a rough test of energies, one molecule's ligand exchanges in r²SCAN+rVV10 released this share of a whole cycle's measured heat, which includes the film's condensation: 72% for Al₂O₃.", "In 97 random steps of this kind, searched with one potential, a second search with twice the tries found a path more than 0.1 eV lower, or one with no barrier, in 16, where barriers averaged 0.9 eV. Three slower ones hadn't ended, and neither search can find a mechanism that wasn't among its routes.", "On our structures, mostly of non-metals, VASP's single points repeated 133 of r²SCAN+rVV10's barriers to 0.008 eV on average (1% of their mean size), and 159 reaction energies to 0.012 eV (1%). A finer k-mesh moved such values by under 0.01 eV on average (under 1%), and by 0.17 eV at most.", "Energies are electronic ones, extrapolated to no smearing, with no zero-point, thermal or entropy terms and no spin–orbit coupling. They hold for this slab and coverage, and the slab's size wasn't varied for this case."], "doubts": ["Some of these results are doubtful; see the notes after them."], "reacting_bonds": {"site_and_mechanism": "at an OH bonded to two Hf, with that group's own hydrogen", "bonds_to_form": ["H118–N141", "Si127–O115"], "bonds_to_break": ["O115–H118"], "bonds_free_to_break_or_stay": ["Si127–N141"]}, "outcome": "One saddle was found on the path.", "values": [{"quantity": "barrier", "definition": "The energy of the saddle less that of the adsorbed complex. The path itself starts 0.31 eV above the latter, and no barrier between those two was calculated.", "eV": {"r²SCAN+rVV10": 0.75, "HSE06-D3(BJ)": 0.81, "rev-vdW-DF2": 0.65, "RPBE": 0.65, "ωB97M-V": 0.77}, "agreement": "The slab's 4 methods with dispersion span 0.16 eV, or 21% of r²SCAN+rVV10's value.", "zero_point_term_to_add_eV": {"r²SCAN+rVV10": 0.03}}, {"quantity": "saddle's energy from the gas", "definition": "The energy of the saddle less that of the reactants apart. It's negative where the saddle lies below the gas's level.", "eV": {"r²SCAN+rVV10": -0.51, "HSE06-D3(BJ)": -0.51, "rev-vdW-DF2": -0.33, "RPBE": 1.28, "ωB97M-V": -0.56}, "agreement": "The slab's 4 methods with dispersion agree on the sign, and span 0.23 eV, or 45% of r²SCAN+rVV10's value. RPBE, without dispersion, has the opposite sign to r²SCAN+rVV10."}, {"quantity": "reverse barrier", "definition": "The energy of the saddle less that of the path's end.", "eV": {"r²SCAN+rVV10": 1.0, "HSE06-D3(BJ)": 1.14, "rev-vdW-DF2": 0.91, "RPBE": 1.16, "ωB97M-V": 1.04}, "agreement": "The slab's 4 methods with dispersion span 0.23 eV, or 23% of r²SCAN+rVV10's value.", "zero_point_term_to_add_eV": {"r²SCAN+rVV10": 0.0}}, {"quantity": "largest rise", "definition": "Each method's own largest rise from one state to a later one, between the reactants and the products, among the states that it calculated. In r²SCAN+rVV10 it's from the adsorbed complex to the saddle.", "eV": {"r²SCAN+rVV10": 0.75, "HSE06-D3(BJ)": 0.81, "rev-vdW-DF2": 0.65, "RPBE": 1.28, "ωB97M-V": 0.77}, "agreement": "The slab's 4 methods with dispersion span 0.16 eV, or 21% of r²SCAN+rVV10's value.", "zero_point_term_to_add_eV": {"r²SCAN+rVV10": 0.03}}, {"quantity": "adsorption energy", "definition": "The energy of the adsorbed complex less that of the reactants apart. It's negative where the gas binds, before it reacts. Only places near the reacting sites were searched.", "eV": {"r²SCAN+rVV10": -1.25, "HSE06-D3(BJ)": -1.32, "rev-vdW-DF2": -0.98, "RPBE": 0.63, "ωB97M-V": -1.33}, "agreement": "The slab's 4 methods with dispersion agree on the sign, and span 0.35 eV, or 28% of r²SCAN+rVV10's value. RPBE, without dispersion, has the opposite sign to r²SCAN+rVV10."}, {"quantity": "reaction energy", "definition": "The energy of the products apart less that of the reactants apart. It's negative where the step releases energy. The surface after was relaxed from this path's end, and may not be in its lowest form.", "eV": {"r²SCAN+rVV10": -1.1, "HSE06-D3(BJ)": -1.21, "rev-vdW-DF2": -0.95, "RPBE": -0.36, "ωB97M-V": -1.17}, "agreement": "The slab's 4 methods with dispersion agree on the sign, and span 0.26 eV, or 24% of r²SCAN+rVV10's value. RPBE, without dispersion, has the same sign as r²SCAN+rVV10."}, {"quantity": "reaction energy before anything leaves", "definition": "The energy of the path's end less that of the reactants apart.", "eV": {"r²SCAN+rVV10": -1.51, "HSE06-D3(BJ)": -1.66, "rev-vdW-DF2": -1.24, "RPBE": 0.13, "ωB97M-V": -1.6}, "agreement": "The slab's 4 methods with dispersion agree on the sign, and span 0.42 eV, or 28% of r²SCAN+rVV10's value. RPBE, without dispersion, has the opposite sign to r²SCAN+rVV10."}, {"quantity": "desorption energy of what leaves", "definition": "The energy of the products apart less that of the path's end. It includes the surface's relaxation afterwards, and no barrier to it was searched for.", "eV": {"r²SCAN+rVV10": 0.41, "HSE06-D3(BJ)": 0.45, "rev-vdW-DF2": 0.29, "RPBE": -0.49, "ωB97M-V": 0.42}, "agreement": "The slab's 4 methods with dispersion agree on the sign, and span 0.16 eV, or 39% of r²SCAN+rVV10's value. RPBE, without dispersion, has the opposite sign to r²SCAN+rVV10."}], "notes": ["Where two minima follow each other on the path, the saddle between them wasn't located. They can differ in conformation or in bonding.", "A separate search over sites and conformers found no product of this equation alone that lies more than 0.05 eV below this path's.", "No rate is given, since the barrier or the vibrations that were calculated don't support one."], "states": {"about": "All of these are r²SCAN+rVV10's, unless a key names another method. An atom's number is its place in the cell, and a bonded neighbour is any atom within about 1.3 times the sum of the covalent radii, which at a saddle can be a mere contact. Energies count from the surface before the step, with any arriving gas far away. An imaginary wavenumber is from DFT's curvature along a direction that the optimiser's model gave, so its size is a lower limit. Stiff vibrations are the harmonic ones above 1300 cm⁻¹, of the atoms around the reacting bonds alone. A slab's gap and edges are those of the whole thin slab at its k-points, surface states and underside included, so they aren't the material's own. Where a molecule has no bound empty level, its LUMO is a state of its box. The dipole is the whole cell's, and is positive where its positive end is on top.", "in_order": [{"state": "the surface before the step", "is": "a minimum", "lengths_Å": {"O115–H118": 0.99}, "stiff_vibrations_per_cm": [3172], "bonded_neighbours_Å": {"O115": "H118 0.99, Hf108 2.12, Hf92 2.17", "H118": "O115 0.99"}, "bader_charges_e": {"O115": -1.32, "H118": 0.63}, "gap_eV": {"r²SCAN+rVV10": 4.86, "HSE06-D3(BJ)": 5.98}, "band_edges_from_the_vacuum_eV": {"r²SCAN+rVV10": {"highest_filled": -7.01, "lowest_empty": -2.15}, "HSE06-D3(BJ)": {"highest_filled": -7.74, "lowest_empty": -1.76}}, "dipole_e_Å": 0.01}, {"state": "the arriving gas", "is": "a molecule of SiC₅H₁₅N", "lengths_Å": {"Si127–N141": 1.73}, "bonded_neighbours_Å": {"Si127": "N141 1.73, C132 1.87, C128 1.87, C136 1.88", "N141": "C142 1.45, C140 1.45, Si127 1.73"}, "bader_charges_e": {"Si127": 3.02, "N141": -1.51}, "homo_lumo_gap_eV": {"r²SCAN+rVV10": 4.76, "HSE06-D3(BJ)": 5.13}}, {"state": "the adsorbed complex", "is": "a minimum off the path, the lowest that was found with the gas whole, which may lie at another site", "energy_eV": -1.25, "lengths_Å": {"Si127–N141": 1.83, "N141–Hf108": 2.52, "C142–Hf108": 3.28}, "stiff_vibrations_per_cm": [3227], "bonded_neighbours_Å": {"Hf108": "O95 2.07, O82 2.10, O115 2.16, O110 2.17, O87 2.17, O113 2.22, N141 2.52", "Si127": "N141 1.83, C128 1.86, C132 1.87, C136 1.88", "N141": "C140 1.49, C142 1.49, Si127 1.83, Hf108 2.52", "C142": "H146 1.09, H148 1.09, H147 1.10, N141 1.49"}, "bader_charges_e": {"Hf108": 2.73, "Si127": 2.98, "N141": -1.45, "C142": 0.28, "sum over the atoms from the gas": 0.07}, "gap_eV": {"r²SCAN+rVV10": 4.82, "HSE06-D3(BJ)": 5.9}, "dipole_e_Å": 0.43, "other_bonds_since_the_reactants": "Hf108–N141 formed"}, {"state": "the path's start", "is": "a minimum", "energy_eV": -0.95, "lengths_Å": {"H118–N141": 1.64, "Si127–O115": 3.46, "O115–H118": 1.02, "Si127–N141": 1.77}, "other_bonds_since_the_reactants": "Hf107–O121 formed"}, {"state": "intermediate 1", "is": "a minimum", "energy_eV": -1.02, "lengths_Å": {"H118–N141": 1.72, "Si127–O115": 3.77, "O115–H118": 1.01, "Si127–N141": 1.76}, "other_bonds_since_the_reactants": "Hf107–O121 formed"}, {"state": "the saddle", "is": "a saddle", "energy_eV": -0.51, "lengths_Å": {"H118–N141": 1.04, "Si127–O115": 2.23, "O115–H118": 2.18, "Si127–N141": 1.9}, "angles_deg": {"O115–H118–N141": 101, "Si127–N141–H118": 107, "H118–O115–Si127": 67, "N141–Si127–O115": 77}, "imaginary_wavenumber_per_cm": 70, "stiff_vibrations_per_cm": [1346, 1497, 3122], "bonded_neighbours_Å": {"O115": "Hf92 2.05, Hf108 2.08, Si127 2.23", "H118": "N141 1.04", "Si127": "C128 1.86, C136 1.89, C132 1.91, N141 1.90, O115 2.23", "N141": "H118 1.04, C142 1.48, C140 1.48, Si127 1.90"}, "bader_charges_e": {"O115": -1.35, "H118": 0.48, "Si127": 2.98, "N141": -1.32}, "gap_eV": {"r²SCAN+rVV10": 4.73, "HSE06-D3(BJ)": 5.77}, "dipole_e_Å": 0.7, "other_bonds_since_the_reactants": "Hf107–O121 formed"}, {"state": "intermediate 2", "is": "a minimum", "energy_eV": -0.53, "lengths_Å": {"H118–N141": 1.03, "Si127–O115": 1.92, "O115–H118": 2.24, "Si127–N141": 1.96}, "other_bonds_since_the_reactants": "Hf107–O121 and Hf108–C136 formed"}, {"state": "the path's end", "is": "a minimum", "energy_eV": -1.51, "lengths_Å": {"H118–N141": 1.01, "Si127–O115": 1.66, "O115–H118": 3.93, "Si127–N141": 4.12}, "stiff_vibrations_per_cm": [1470, 3483], "bonded_neighbours_Å": {"O115": "Si127 1.66, Hf92 2.14, Hf108 2.17", "H118": "N141 1.01", "Si127": "O115 1.66, C132 1.85, C128 1.86, C136 1.89", "N141": "H118 1.01, C140 1.45, C142 1.46"}, "bader_charges_e": {"O115": -1.54, "H118": 0.35, "Si127": 3.05, "N141": -1.05}, "gap_eV": {"r²SCAN+rVV10": 3.49, "HSE06-D3(BJ)": 4.6}, "dipole_e_Å": 0.31, "other_bonds_since_the_reactants": "Hf107–O121 formed"}, {"state": "the surface after the step", "is": "a minimum", "lengths_Å": {"Si127–O115": 1.66}, "bonded_neighbours_Å": {"O115": "Si127 1.66, Hf92 2.13, Hf108 2.17", "Si127": "O115 1.66, C128 1.86, C132 1.86, C136 1.88"}, "bader_charges_e": {"O115": -1.54, "Si127": 3.05}, "gap_eV": {"r²SCAN+rVV10": 4.85, "HSE06-D3(BJ)": 5.95}, "band_edges_from_the_vacuum_eV": {"r²SCAN+rVV10": {"highest_filled": -6.56, "lowest_empty": -1.71}, "HSE06-D3(BJ)": {"highest_filled": -7.27, "lowest_empty": -1.33}}, "dipole_e_Å": 0.32, "other_bonds_since_the_reactants": "Hf107–O121 formed"}, {"state": "the leaving gas", "is": "a molecule of C₂H₇N", "lengths_Å": {"H118–N141": 1.01}, "stiff_vibrations_per_cm": [1477, 3516], "bonded_neighbours_Å": {"H118": "N141 1.01", "N141": "H118 1.01, C140 1.45, C142 1.45"}, "bader_charges_e": {"H118": 0.34, "N141": -1.03}, "homo_lumo_gap_eV": {"r²SCAN+rVV10": 5.15, "HSE06-D3(BJ)": 5.61}}]}, "structures": {"about": "Positions in Å of the reacting groups and the atoms that hold them, with the vacuum along +z. The slab is periodic in its plane, so two bonded atoms may be printed a cell apart. The minima and saddles are r²SCAN+rVV10's.", "the path's start": "Hf92 7.75 5.36 14.50; Hf108 5.04 7.17 15.07; O115 6.67 6.28 16.07; H118 7.04 6.41 17.01; Si127 6.19 7.29 19.35; C128 4.68 6.28 18.90; H129 4.58 5.39 19.54; H130 3.77 6.87 19.03; H131 4.71 5.93 17.87; C132 6.41 7.34 21.20; H133 5.54 7.80 21.68; H134 7.29 7.91 21.49; H135 6.51 6.33 21.62; C136 6.07 9.02 18.66; H137 6.18 9.01 17.57; H138 6.83 9.68 19.07; H139 5.09 9.45 18.89; C140 8.83 7.26 18.54; N141 7.57 6.52 18.56; C142 7.79 5.10 18.86; H143 8.68 8.28 18.19; H144 9.53 6.76 17.85; H145 9.31 7.29 19.53; H146 8.22 4.95 19.86; H147 8.49 4.68 18.13; H148 6.86 4.54 18.78", "the saddle": "Hf92 7.70 5.40 14.54; Hf108 5.08 7.15 15.14; O115 6.66 6.22 16.11; H118 8.59 5.95 17.09; Si127 6.51 5.97 18.33; C128 5.92 4.24 18.01; H129 5.58 3.77 18.94; H130 5.08 4.31 17.32; H131 6.65 3.58 17.55; C132 6.63 5.99 20.24; H133 5.61 5.92 20.62; H134 7.05 6.91 20.66; H135 7.18 5.15 20.66; C136 5.29 7.39 18.11; H137 5.69 8.23 17.52; H138 4.93 7.80 19.05; H139 4.39 7.00 17.60; C140 8.68 7.72 18.08; N141 8.37 6.27 18.05; C142 9.30 5.51 18.92; H143 8.00 8.24 17.41; H144 9.70 7.91 17.77; H145 8.53 8.10 19.09; H146 9.27 5.90 19.93; H147 10.31 5.60 18.52; H148 9.01 4.46 18.92", "the path's end": "Hf92 7.75 5.36 14.51; Hf108 5.02 7.18 15.08; O115 6.69 6.28 16.13; H118 10.07 5.14 17.77; Si127 6.50 6.35 17.77; C128 6.61 4.64 18.48; H129 6.48 4.64 19.56; H130 5.87 3.96 18.04; H131 7.59 4.21 18.27; C132 7.71 7.51 18.57; H133 7.32 7.83 19.54; H134 7.88 8.41 17.97; H135 8.67 7.01 18.75; C136 4.78 7.09 18.05; H137 4.69 8.13 17.72; H138 4.61 7.11 19.13; H139 3.95 6.51 17.63; C140 11.15 6.83 17.92; N141 10.49 5.68 18.52; C142 11.39 4.86 19.31; H143 10.42 7.46 17.40; H144 11.99 6.56 17.25; H145 11.57 7.47 18.70; H146 11.71 5.43 20.19; H147 12.29 4.54 18.77; H148 10.85 3.98 19.66"}, "notes_on_the_results": {"doubts": ["By intermediate 1, Hf107–O121 formed too. The equation doesn't show that, and the energies include it.", "In the adsorbed complex, from which the barrier counts, the gas is bonded to Hf108 and not to the reacting site. It binds there by 1.25 eV in r²SCAN+rVV10, so much of that value may be its release, and not the reaction's own barrier."]}, "run_times": ["search for the step's paths with the learned potential PET-MAD and D3(BJ) (148 atoms): 5,764 s on 16 vCPUs (AMD EPYC).", "first guesses at the step's saddles with the learned potential PET-MAD and D3(BJ) (148 atoms): 381 s on 16 vCPUs (Intel Xeon).", "searches for saddles and their ends with a learned potential, and not DFT, 3 runs (148 atoms): 39 to 399 s each on one shared H100.", "turning groups about their bonds, with no energies: 3 s on 4 vCPUs (Intel Xeon).", "relaxations with a learned potential, and not DFT, 2 runs (138 to 148 atoms): 41 to 46 s each on one shared H100.", "checks of the proposed structures with the learned potential PET-MAD and D3(BJ), 2 runs (148 atoms): 98 to 303 s each on 8 vCPUs (AMD EPYC).", "r²SCAN+rVV10 relaxation in our DFT code, with the learned potential PET-MAD choosing the steps, 10 runs (126 to 148 atoms): 46 to 120 s each on 16 vCPUs (AMD EPYC).", "r²SCAN+rVV10 single point in our DFT code, with a search for lower electronic states, 15 runs (126 to 148 atoms): 105 to 233 s each on 16 vCPUs (AMD EPYC).", "r²SCAN+rVV10 relaxation of a molecule in our DFT code, with the learned potential PET-MAD choosing the steps, 3 runs (10 to 22 atoms): 25 to 37 s each on 8 vCPUs (AMD EPYC, Intel Xeon).", "r²SCAN+rVV10 single point of a molecule in our DFT code, with a search for lower electronic states, 3 runs (10 to 22 atoms): 27 to 52 s each on 8 vCPUs (AMD EPYC, Intel Xeon).", "r²SCAN+rVV10 search for saddles and their ends in our DFT code, with the learned potential PET-MAD choosing the steps, 2 runs (148 atoms): 628 to 7,922 s each on 16 vCPUs (AMD EPYC).", "search for the lowest product with the learned potential PET-MAD and D3(BJ) (148 atoms): 510 s on 16 vCPUs (AMD EPYC).", "rev-vdW-DF2 single point of a molecule in our DFT code, with a search for lower electronic states, 2 runs (10 to 22 atoms): 12 to 30 s each on 8 vCPUs (AMD EPYC).", "RPBE single point of a molecule in our DFT code, with a search for lower electronic states, 2 runs (10 to 22 atoms): 9 to 18 s each on 8 vCPUs (AMD EPYC).", "HSE06-D3(BJ) single point of a molecule in our DFT code, with a search for lower electronic states (22 atoms): 15 s on one H200.", "ωB97M-V single point of a molecule in our DFT code, with a search for lower electronic states (22 atoms): 19 s on one H200.", "HSE06-D3(BJ) single point of a molecule in our DFT code, with a search for lower electronic states (10 atoms): 18 s on 8 vCPUs (AMD EPYC).", "ωB97M-V single point of a molecule in our DFT code, with a search for lower electronic states (10 atoms): 59 s on 8 vCPUs (AMD EPYC).", "rev-vdW-DF2 single point in our DFT code, with a search for lower electronic states (126 atoms): 72 s on 16 vCPUs (AMD EPYC).", "RPBE single point in our DFT code, with a search for lower electronic states (126 atoms): 60 s on 16 vCPUs (AMD EPYC).", "HSE06-D3(BJ) single point in our DFT code, with a search for lower electronic states (126 atoms): 18 s on one H200.", "ωB97M-V single point in our DFT code, with a search for lower electronic states (126 atoms): 56 s on one H200.", "rev-vdW-DF2 single points on 4 structures in our DFT code, with a search for lower electronic states (148 atoms): 360 s on 16 vCPUs (AMD EPYC).", "RPBE single points on 4 structures in our DFT code, with a search for lower electronic states (148 atoms): 355 s on 16 vCPUs (AMD EPYC).", "HSE06-D3(BJ) single points on 4 structures in our DFT code, with a search for lower electronic states (148 atoms): 95 s on one H200.", "ωB97M-V single points on 4 structures in our DFT code, with a search for lower electronic states (148 atoms): 219 s on one H200.", "r²SCAN+rVV10 force constants by finite differences in our DFT code, 5 runs (126 to 148 atoms): 403 to 1,268 s each on 16 vCPUs (AMD EPYC).", "r²SCAN+rVV10 force constants by finite differences in our DFT code, 2 runs (10 to 22 atoms): 112 to 278 s each on 8 vCPUs (AMD EPYC, Intel Xeon)."]}